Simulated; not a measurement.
{"formula": "Y2Rh2ZnAl", "space_group": "Ibam", "property": "orbital make-up of the electronic states", "method": {"name": "r²SCAN, with Löwdin's projections of the states", "program": "our DFT code", "known_error": "In our tests on 61 crystals, our DFT code and VASP agreed within 0.05 eV on a centre and 1 point on a share nine times in ten, but another choice of orbitals often changes a share by 10 to 60% of itself, and typically moves a centre by 0.1 eV, or by 0.3 for an early metal's d and 0.7 for a metal's p."}, "notes": ["Our DFT code projects the states on free atoms' orbitals, made orthogonal by Löwdin's method, and our own script averages over energy, so counts and shares are approximate.", "A shell's centre is the mean energy of the middle 80% of its filled states, over all its element's atoms, and its marks are the means around their 10% and 90% points. Its count includes its share of the bonds, so a formally empty shell has one too.", "In our tests against measurement (in arXiv:1505.05245 and arXiv:2007.11150), r²SCAN put the d states of Zn and Cd 1.6 to 3.2 eV too high.", "Energies are from the Fermi level, and states are counted down to −12 eV, or −17 for Y 4d, Zn 3d and Al 3p. A shell may have gaps between its marks, so its centre is a mean and needn't be a level. Weight in a distant band can pull a mark far out, and the centre too.", "Densities of states are of both spins, and are converged to about 5%, except beside narrow peaks and in dips. Those at the Fermi level are averaged over about 0.1 eV, so beside a steep edge they take in its tail.", "The rest of the states lies in shells that aren't named, such as most elements' outer s, or in no orbital, as between the atoms. Most metals' empty p shells aren't projected on, so their neighbours' counts and shares take in part of that weight.", "The d shell of Y is wide enough to take in part of the neighbours' states, so its weight in the filled states and at the Fermi level can be too high."], "structure": {"cell": {"a": 5.659, "b": 14.273, "c": 5.723}, "sites": [["Y", "8j", 0.2358, 0.1703, 0], ["Rh", "8j", 0.2306, 0.3858, 0], ["Zn", "4a", 0, 0, 0.25], ["Al", "4b", 0.5, 0, 0.25]], "relaxed_in": "r²SCAN", "starting_structure": "a calculated one from the Alexandria database"}, "values": {"filled_shells": {"Y 4d": {"electrons_per_atom": 2.0, "centre_eV": -2.16, "lower_mark_eV": -4.7, "upper_mark_eV": -0.3}, "Rh 4d": {"electrons_per_atom": 8.6, "centre_eV": -2.59, "lower_mark_eV": -3.9, "upper_mark_eV": -1.5}, "Zn 3d": {"electrons_per_atom": 9.9, "centre_eV": -7.38, "lower_mark_eV": -7.6, "upper_mark_eV": -7.1}, "Al 3p": {"electrons_per_atom": 2.2, "centre_eV": -3.67, "lower_mark_eV": -6.7, "upper_mark_eV": -0.5}}, "states_at_the_fermi_level_per_eV_per_atom": 0.6, "mean_states_per_eV_per_atom_in_ranges_from_the_fermi_level": {"−1.5 to 0 eV": 0.51, "−0.3 to 0 eV": 0.55, "0 to 0.3 eV": 0.6, "0 to 1.5 eV": 0.66}, "shares_at_the_fermi_level_percent": {"Y 4d": 38, "Rh 4d": 20, "Al 3p": 17, "the rest": 25}, "states_at_the_fermi_level_per_eV_per_atom_of_its_element": {"Y 4d": 0.68, "Rh 4d": 0.35, "Zn 3d": 0.009, "Al 3p": 0.61}}, "ground_state": {"method": "r²SCAN", "program": "our DFT code", "energy_above_hull_meV_per_atom": 70, "magnetic_order": "none"}, "notes_on_the_results": {"notes": ["Within 1.5 eV of the Fermi level the density of states, per eV and atom and averaged over about 0.1 eV, is highest (0.84) at +1.30 eV. Within 1.5 eV of the Fermi level it is lowest (0.25) at −0.80 eV."]}, "run_times": {"this_property": ["Our DFT code, r²SCAN single point with density of states (12 atoms, 7×7×7 k-mesh, 13×13×13 k-mesh for the density of states): 42 s on 16 vCPUs (AMD EPYC)."]}}